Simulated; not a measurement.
{"subject": "GaN with As on 6.25% of the N sites (2.7×10²¹ cm⁻³)", "series": ["Dopants on 6.25% of the N sites of GaN (2.7×10²¹ cm⁻³)", "As on N in GaN"], "host": {"name": "GaN", "space_group": "P6_3mc", "conventional_vectors_ang": {"a": [1.592, 2.757, 0.0], "b": [1.592, -2.757, 0.0], "c": [0.0, 0.0, -5.184]}, "about": "Its lattice was relaxed beforehand in our DFT code, with r²SCAN.", "conduction_edge_at": "Γ", "valence_edge_at": "Γ"}, "cell": {"about": "One neutral dopant in a periodic cell with the undoped lattice, so the dopants form an ordered array, all of them substitutional, with no pairs, clusters or compensating defects. It doesn't show whether so much can be dissolved, or how much of it would be active in a real sample. In particular, one neutral dopant can't form a negative DX centre by taking another's electron.", "formula": "Ga16N15As", "nearest_dopants_apart_ang": 6.4, "vectors_ang": [[3.184, -5.515, 0.0], [-3.184, -5.515, 0.0], [0.0, 0.0, -10.369]]}, "structure": {"method": "r²SCAN in VASP 6.6.1 (our patched build), on a k-mesh of 4×4×4, shifted off Γ, with our own optimiser. PBEsol first relaxed 6 starts with no symmetry in a cell of 72 atoms: the dopant on its site, with its neighbours moved out or in, with a bond broken in either of two ways, and shaken. r²SCAN then relaxed the lowest few there, each with the symmetry that it nearly had, and the best once more with no symmetry and a bond stretched. The lowest, and up to three others that might be lower at this concentration, were then relaxed in this cell. A form with less symmetry is taken only if it's lower by about 0.03 eV. In r²SCAN, a dopant whose valence differs from the replaced atom's began with a moment, and unless one is given lost it, or was lower without it. A hybrid's own relaxation, which wasn't run, might trap a carrier that this leaves free.", "site": "N site, beside 4 Ga", "point_group": "3m", "keeps_the_site's_symmetry": true, "dopant's_move_ang": 0.1, "bonds_ang": ["Ga 2.192", "Ga 2.192", "Ga 2.192", "Ga 2.232"], "the_replaced_atom's_bonds_ang": ["Ga 1.946", "Ga 1.946", "Ga 1.946", "Ga 1.954"], "atoms_near_the_dopant_ang": ["As 0.000 0.000 0.000", "Ga 0.000 2.016 0.862", "Ga -1.745 -1.008 0.862", "Ga 1.746 -1.008 0.862", "Ga 0.000 0.000 -2.232"]}, "lattice_strain": {"method": "r²SCAN in VASP 6.6.1 (our patched build): the doped cell's stress, less the undoped cell's and corrected for the plane waves' cutoff and the forces left on its atoms, over the host's stiffness. This is the strain that would free the cell, to first order, averaged over the dopant's orientations. It includes the free carriers' own effect. The bands below are at the undoped lattice, and the gap's further change is the undoped host's under this strain, in r²SCAN.", "known_error": "Against measured lattices, for 17 dopants in Si, Ge, diamond, GaAs, GaSb and two oxides, the median error in the strain over the dopants' density was 0.25 Å³, or 9%, with every sign right, which passed our check. In those oxides, Nb's in SrTiO₃ was 1% too large, and Sn's in In₂O₃ 37% too small. It has no layered host.", "mean_linear_strain_percent": 1.635, "by_axis_percent": {"across c": 1.566, "along c": 1.773}, "linear_strain_over_the_dopants'_density_ang3": 5.95, "gap's_further_change_eV": -0.346}, "bands": {"method": "Each method is a self-consistent run in VASP 6.6.1 (our patched build) on the structure above, with a Gaussian smearing of 0.08 eV and no spin–orbit coupling. Our own script unfolds its orbitals by projecting them on the host's Bloch states. A doped cell's band edge is where most of the weight of the host's edge state has gone, so the dopant's own states may lie in the gap beyond it. Where the dopant splits degenerate states, an edge or valley is the mean of those that fold onto one k-point of the cell. Changes are from the same cell with no dopant, and an edge's own shift is against the mean potential at the cores of the host's atoms beyond the dopant's neighbours. A share on an atom is that of the weight within all the atoms' spheres. Carriers count as free where over half of their orbital (or 35%, if that gives a whole number of them) lies on the host's few states nearest the edge, or nearly all on its nearest dozen, and the edge itself holds some. Two filled orbitals that share one such state evenly count as one. The plane waves reach 430 eV, with the PAW files As_GW, Ga_d_GW and N_GW. The array folds host states near the conduction edge onto each other, and the dopant's self-consistent potential mixes them. The scattering potential is the root-mean-square matrix element between those that first become nearly level, about 1.21 eV from the edge and 0.61 Å⁻¹ apart, times the cell's volume. Where a second band is nearly level at the same wavevector, the mean includes the element with it too, which may be zero by symmetry. In the Born approximation the rate of scattering between them goes as its square. It isn't a mobility, and says nothing of scattering between other states. It's left out where the dopant mixes them strongly with further levels. Levels are from the doped cell's valence edge, and their ranges are over the k-points that were run. The dopant's own are the states with over a quarter of their weight on it, within the energies that were looked at. For these levels, an edge that isn't well defined is taken as the undoped cell's, aligned by the potential at the cores, or, in a cell with no free carriers or partly filled band, as its lowest empty level, if that is higher.", "known_error": "For 11 isovalent dopants in tetrahedral hosts and In₂O₃, HSE06's change of gap, with the lattice free, always had the measured sign, and a median error of 0.02 eV, or 18% (15 to 34% in the meta-GGAs). It missed our check on the differences between one host's dopants. In our tests on F in ZnO and Al in Si, a cutoff of 620 eV with finer grids moved the meta-GGAs' change of gap, Fermi level and mass by at most 1%. For Al in 54 atoms of Si, a finer k-mesh moved HSE06's by 3%, 1% and under 1%. The array's shape matters. For 147 dopants in two shapes of cell, scaled to one concentration, r²SCAN's change of gap differed by a median of 0.012 eV (28% of it), and for one in ten by over 0.04 eV, or more than its own size. ", "HSE06, a screened hybrid": {"k_mesh": "3×3×3, through Γ", "spin": "It was run without spin.", "outcome": "It gives no free carriers.", "undoped_gap_eV": 3.199, "conduction_edge": {"shift_eV": 0.018, "weight_kept_percent": 86, "on_the_dopant_percent": 0.9}, "valence_edge": {"note": "It isn't well defined, since the dopant spreads its weight over levels that lie well apart.", "split_between": [{"shift_eV": -0.242, "weight_percent": 62}, {"shift_eV": 1.307, "weight_percent": 28}]}, "gap_between_the_cell's_filled_and_empty_bands_at_the_k_points_run_eV": 1.911, "conduction_band_at_the_level_that_one_electron_for_each_dopant_would_reach": {"slope_over_the_undoped_band's": 0.99, "with_only_the_seven_nearest_put_down_to_the_array": 0.93, "with_the_array's_own_slowing": 0.85, "weight_kept_percent": 70, "on_the_dopant_percent": 0.5, "mostly_in_its_shell": "p", "on_the_replaced_atom_when_undoped_percent": 4.1}, "scattering_potential_for_electrons_eV_ang3": 61.0, "impurity_bands_in_the_gap": [{"range_at_its_few_k_points_eV": [-0.02, 1.31], "on_the_dopant_percent": 27, "on_its_neighbours_percent": 21, "can_hold_electrons": 2}, {"range_at_its_few_k_points_eV": [0.06, 1.31], "on_the_dopant_percent": 31, "on_its_neighbours_percent": 25, "can_hold_electrons": 2}], "dopant's_own_levels": [{"shell": "p", "range_at_its_few_k_points_eV": [-0.02, 0.19], "on_the_dopant_percent": 29}], "energies_looked_at_eV": [-0.2, 6.7], "notes": ["Its k-mesh is too coarse to give a wide band's mean level or filling, and may part one such band into several entries."]}, "r²SCAN, a meta-GGA": {"k_mesh": "6×6×6, shifted off Γ", "spin": "It was run without spin.", "outcome": "It gives no free carriers.", "undoped_gap_eV": 2.327, "conduction_edge": {"shift_eV": 0.04, "weight_kept_percent": 86, "on_the_dopant_percent": 0.9}, "valence_edge": {"note": "It isn't well defined, since the dopant spreads its weight over levels that lie well apart.", "split_between": [{"shift_eV": -0.229, "weight_percent": 61}, {"shift_eV": 1.185, "weight_percent": 29}]}, "gap_between_the_cell's_filled_and_empty_bands_at_the_k_points_run_eV": 1.182, "conduction_band_at_the_level_that_one_electron_for_each_dopant_would_reach": {"slope_over_the_undoped_band's": 0.99, "with_only_the_seven_nearest_put_down_to_the_array": 0.95, "with_the_array's_own_slowing": 0.88, "weight_kept_percent": 74, "on_the_dopant_percent": 0.6, "mostly_in_its_shell": "p", "on_the_replaced_atom_when_undoped_percent": 4.1}, "scattering_potential_for_electrons_eV_ang3": 52.0, "impurity_bands_in_the_gap": [{"mean_eV": 0.19, "range_eV": [-0.11, 1.18], "filled_percent": 100, "on_the_dopant_percent": 26, "on_its_neighbours_percent": 20, "can_hold_electrons": 2}, {"mean_eV": 0.66, "range_eV": [-0.03, 1.18], "filled_percent": 100, "on_the_dopant_percent": 30, "on_its_neighbours_percent": 25, "can_hold_electrons": 2}], "dopant's_own_levels": [{"shell": "p", "lies": "in the gap", "mean_eV": 0.52, "range_eV": [-0.11, 1.18], "filled_percent": 100, "on_the_dopant_percent": 29}], "energies_looked_at_eV": [-0.2, 5.9]}, "TASK, a meta-GGA made for band gaps": {"k_mesh": "6×6×6, shifted off Γ", "spin": "It was run without spin.", "outcome": "It gives no free carriers.", "undoped_gap_eV": 2.987, "conduction_edge": {"shift_eV": 0.004, "weight_kept_percent": 85, "on_the_dopant_percent": 0.8}, "valence_edge": {"note": "It isn't well defined, since the dopant spreads its weight over levels that lie well apart.", "split_between": [{"shift_eV": -0.233, "weight_percent": 61}, {"shift_eV": 1.226, "weight_percent": 30}]}, "gap_between_the_cell's_filled_and_empty_bands_at_the_k_points_run_eV": 1.764, "conduction_band_at_the_level_that_one_electron_for_each_dopant_would_reach": {"slope_over_the_undoped_band's": 0.99, "with_only_the_seven_nearest_put_down_to_the_array": 0.93, "with_the_array's_own_slowing": 0.85, "weight_kept_percent": 70, "on_the_dopant_percent": 0.5, "mostly_in_its_shell": "p", "on_the_replaced_atom_when_undoped_percent": 4.0}, "scattering_potential_for_electrons_eV_ang3": 66.0, "impurity_bands_in_the_gap": [{"mean_eV": 0.2, "range_eV": [-0.11, 1.23], "filled_percent": 100, "on_the_dopant_percent": 26, "on_its_neighbours_percent": 20, "can_hold_electrons": 2}, {"mean_eV": 0.68, "range_eV": [-0.03, 1.23], "filled_percent": 100, "on_the_dopant_percent": 30, "on_its_neighbours_percent": 25, "can_hold_electrons": 2}], "dopant's_own_levels": [{"shell": "p", "lies": "in the gap", "mean_eV": 0.53, "range_eV": [-0.11, 1.23], "filled_percent": 100, "on_the_dopant_percent": 29}], "energies_looked_at_eV": [-0.2, 6.5]}, "LAK, a meta-GGA made for gaps and bonding": {"k_mesh": "6×6×6, shifted off Γ", "spin": "It was run without spin.", "outcome": "It gives no free carriers.", "undoped_gap_eV": 2.704, "conduction_edge": {"shift_eV": 0.031, "weight_kept_percent": 86, "on_the_dopant_percent": 0.9}, "valence_edge": {"note": "It isn't well defined, since the dopant spreads its weight over levels that lie well apart.", "split_between": [{"shift_eV": -0.228, "weight_percent": 61}, {"shift_eV": 1.181, "weight_percent": 29}]}, "gap_between_the_cell's_filled_and_empty_bands_at_the_k_points_run_eV": 1.554, "conduction_band_at_the_level_that_one_electron_for_each_dopant_would_reach": {"slope_over_the_undoped_band's": 0.99, "with_only_the_seven_nearest_put_down_to_the_array": 0.94, "with_the_array's_own_slowing": 0.87, "weight_kept_percent": 73, "on_the_dopant_percent": 0.6, "mostly_in_its_shell": "p", "on_the_replaced_atom_when_undoped_percent": 4.0}, "scattering_potential_for_electrons_eV_ang3": 55.0, "impurity_bands_in_the_gap": [{"mean_eV": 0.19, "range_eV": [-0.08, 1.18], "filled_percent": 100, "on_the_dopant_percent": 26, "on_its_neighbours_percent": 20, "can_hold_electrons": 2}, {"mean_eV": 0.66, "range_eV": [-0.02, 1.18], "filled_percent": 100, "on_the_dopant_percent": 30, "on_its_neighbours_percent": 26, "can_hold_electrons": 2}], "dopant's_own_levels": [{"shell": "p", "lies": "in the gap", "mean_eV": 0.52, "range_eV": [-0.08, 1.18], "filled_percent": 100, "on_the_dopant_percent": 29}], "energies_looked_at_eV": [-0.2, 6.2]}, "agreement": "The methods agree on the number of free carriers."}, "run_times": ["PBEsol relaxation of a doped cell in VASP, 6 runs (72 atoms): 216 to 396 s each on 8 vCPUs (AMD EPYC).", "r²SCAN relaxation of a doped cell in VASP, 2 runs (72 atoms): 1,108 to 2,505 s each on 32 vCPUs (AMD EPYC).", "r²SCAN relaxation of a doped cell in VASP (32 atoms): 810 s on 16 vCPUs (AMD EPYC).", "r²SCAN stress of the doped cell in VASP (32 atoms): 694 s on 16 vCPUs (AMD EPYC).", "r²SCAN stress of the undoped cell in VASP (32 atoms): 796 s on 16 vCPUs (AMD EPYC).", "r²SCAN bands of the doped cell in VASP (32 atoms): 381 s on 16 vCPUs (Intel Xeon).", "r²SCAN bands of the undoped cell in VASP (32 atoms): 345 s on 16 vCPUs (AMD EPYC).", "TASK bands of the doped cell in VASP (32 atoms): 1,001 s on 16 vCPUs (Intel Xeon).", "TASK bands of the undoped cell in VASP (32 atoms): 553 s on 16 vCPUs (AMD EPYC).", "LAK bands of the doped cell in VASP (32 atoms): 617 s on 16 vCPUs (AMD EPYC).", "LAK bands of the undoped cell in VASP (32 atoms): 384 s on 16 vCPUs (AMD EPYC).", "HSE06 bands of the doped cell in VASP (32 atoms): 2,322 s on 32 vCPUs (Intel Xeon).", "HSE06 bands of the undoped cell in VASP (32 atoms): 2,737 s on 32 vCPUs (AMD EPYC)."]}